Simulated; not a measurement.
{"formula": "Ti11Rh4Pd9", "space_group": "Cmmm", "property": "magnetic ground state among collinear orders", "method": {"name": "r²SCAN", "program": "dft", "known_error": "On metals with no moment on V to Ni or in an f shell in our tests, it told rightly whether a magnet has a net moment or is an antiferromagnet in 4 of 7, gave moments to 7 of 18 that have no magnetic order, and made weak magnets' moments several times too large. Its competing phases and elements may have used any of our builds. Put on one zero, their energies agreed within 0.13 meV per atom in nine of ten, but about one magnetic run in fifty ended in another state."}, "notes": ["The moments are spins alone, and a site's is that within a sphere whose radius is about 0.4 of its atom's shortest bond.", "A label such as Ti3 counts that element's sites, in the structure's order.", "r²SCAN can give a metal moments that are too large, or that the real one lacks, and can choose the wrong order."], "caution": "Some of these results are doubtful; see the notes after them.", "values": {"magnetic_order": "antiferromagnetic", "kind_of_order_is_decided_in_this_method": true, "net_moment_μB_per_formula_unit": 0.0, "site_moments_μB": {"Ti3": [0.83, -0.83], "Ti5": [0.25, -0.25]}, "list_of_orders": [{"order": "spins opposed in none of the Ti3–Ti3 pairs at 2.93 Å, none at 6.96 Å and half at 6.98 Å", "energy_meV_per_magnetic_atom": -4.9}, {"order": "the ground state's order (spins opposed in none of the Ti3–Ti3 pairs at 2.93 Å, all at 6.96 Å and all at 6.98 Å)", "energy_meV_per_magnetic_atom": -4.9}, {"order": "spins opposed in none of the Ti3–Ti3 pairs at 2.93 Å, all at 6.96 Å and half at 6.98 Å", "energy_meV_per_magnetic_atom": -4.1}, {"order": "spins opposed in none of the Ti3–Ti3 pairs at 2.93 Å, none at 6.96 Å and all at 6.98 Å", "energy_meV_per_magnetic_atom": -3.5}, {"order": "parallel spins", "energy_meV_per_magnetic_atom": 0}, {"order": "spins opposed in all of the Ti3–Ti3 pairs at 2.93 Å, none at 6.96 Å and none at 6.98 Å", "energy_meV_per_magnetic_atom": 31}]}, "structure": {"cell": {"a": 12.418, "b": 20.277, "c": 2.935}, "sites": [["Ti", "2a", 0, 0, 0], ["Ti", "4g", 0.2827, 0, 0], ["Ti", "4i", 0, 0.1718, 0], ["Ti", "4i", 0, 0.3709, 0], ["Ti", "8p", 0.2257, 0.1742, 0], ["Rh", "8q", 0.1611, 0.4026, 0.5], ["Pd", "2c", 0.5, 0, 0.5], ["Pd", "8q", 0.1129, 0.2672, 0.5], ["Pd", "8q", 0.119, 0.0754, 0.5]], "relaxed_in": "r²SCAN", "starting_structure": "a calculated one from the Alexandria database"}, "ground_state": {"method": "r²SCAN", "program": "dft", "energy_above_hull_meV_per_atom": 42}, "notes_on_the_results": {"notes": ["By their coarse meshes of k-points, the list's energies can be several meV off.", "Spins are parallel out to 5.87 Å, and opposed in all of the Ti3–Ti3 pairs at 6.97 Å and in all at 7.56 Å. That leaves out the Ti atoms with smaller moments. The spins form alternating (110) layers, 3.6 to 7.0 Å apart.", "This is the lowest state found from 15 collinear starts. The list's distances and energies, per magnetic atom, are from rougher runs with fewer k-points, on the structure relaxed from parallel spins. With the two compared states relaxed and with the full k-points, this state lies 6.3 meV per magnetic atom below parallel spins. The list leaves out further states, from −0.1 up. The atoms that count as magnetic here are 2/11 of the Ti."]}}